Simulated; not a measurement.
{"formula": "AgFe(SeO4)2", "space_group": "C2/m", "property": "magnetic ordering temperature, exchange couplings and magnons", "method": {"name": "r²SCAN+U (U = 2.5 eV on Fe) fit to collinear orders' energies, with a classical Monte Carlo", "program": "The DFT code and UppASD 6.0.2", "known_error": "On oxides and fluorides with a U it was mostly too low, and came within a quarter of the measured ordering temperature for 7 of 9 in our first test but only 1 of 11 in a second, where it gave 0.1 to 2 times the measured one, and it was far too high for a ferromagnetic iodide."}, "notes": ["These values belong to the calculated collinear order, which may well not be the real one, and another order would have others.", "The couplings are from the energies of collinear orders, with the relaxed crystal held. 10 runs were made, in cells of up to 24 atoms. The k-meshes have 30 to 36 points.", "The model leaves out anisotropy, which can hold a collinear order against a small gain.", "The Curie–Weiss temperature is much rougher than an ordering temperature, and can have the wrong sign where couplings compete.", "A coupling's neighbours are the number of such pairs that an atom of its first site has, on average.", "With the same couplings, quantum spins S would have mean-field and Curie–Weiss temperatures (S + 1)/S times as large as these classical ones.", "With a U the couplings and magnons may still be too strong. Classical spins order too low, which can hide that in the temperature.", "The remaining notes are on the crystal's structure and ground state.", "In our tests on oxides, the gap in r²SCAN with a U missed measured ones by 0.5 eV on average, and was about as often too wide as too narrow.", "r²SCAN+U can choose the wrong magnetic order, or give one to a crystal that really has none."], "caution": "Some of these results are doubtful; see the notes after them.", "values": {"neel_temperature_K": null, "mean_field_temperature_K": 29, "curie_weiss_temperature_K": -33, "model_keeps_the_order": false, "magnon_bandwidth_meV": null, "mean_spins_with_what_they_induce_μB": {"Fe": 5.0}, "chief_couplings": [{"pair": "Fe–Fe", "distance_Å": 4.96, "neighbours": 4, "spins": "half opposed", "J_meV": -0.17}, {"pair": "Fe–Fe", "distance_Å": 5.48, "neighbours": 2, "spins": "opposed", "J_meV": -3.79}, {"pair": "Fe–Fe", "distance_Å": 7.27, "neighbours": 2, "spins": "parallel", "J_meV": 0.01}, {"pair": "Fe–Fe", "distance_Å": 8.72, "neighbours": 4, "spins": "half opposed", "J_meV": -0.09}, {"pair": "Fe–Fe", "distance_Å": 9.1, "neighbours": 4, "spins": "opposed", "J_meV": -0.01}]}, "structure": {"cell": {"a": 8.275, "b": 5.476, "c": 7.268, "beta": 88.72}, "sites": [["Ag", "2a", 0, 0, 0], ["Fe", "2c", 0, 0, 0.5], ["Se", "4i", 0.3614, 0, 0.2785], ["O", "4i", 0.2358, 0, 0.4581], ["O", "4i", 0.28, 0, 0.0791], ["O", "8j", 0.0206, 0.2546, 0.7022]], "relaxed_in": "r²SCAN+U (U = 2.5 eV on Fe)", "starting_structure": "a calculated one, made by putting other elements into a structure from the Materials Project or the Crystallography Open Database and relaxing it with the learned potential PET-OMat"}, "ground_state": {"method": "r²SCAN+U", "program": "dft", "energy_above_hull_meV_per_atom": 0, "magnetic_order": "antiferromagnetic"}, "notes_on_the_results": {"notes": ["They are fitted to E = −Σ J e·e over pairs of unit vectors, so a positive J favours parallel spins. There are 5 couplings, out to 9.1 Å, which take in those of longer bonds. The fit has no separate term for 2 bonds within that reach. They have as many terms as there are energies, so nothing tests the fit.", "All of one atom's couplings add up to: Fe +7.61 meV. In such a sum each counts as positive where it favours this order. In the model, parallel spins lie 8.1 meV per spin above this order, with the structure held.", "Cooled in UppASD, the model ends in a spiral or canted state, 0.01 meV per spin below this order. That gain is 0.2% of the cooled state's energy. In that state the Fe–Fe pairs at 4.96 Å that are parallel in this order have a mean cosine of 0.00, and the Fe–Fe pairs at 4.96 Å that are opposed in this order have a mean cosine of −0.06.", "In a classical Monte Carlo (UppASD) the cooled state orders at 3.1 K, against 29 K in mean field. Since that state isn't the collinear order that was calculated, only the mean-field figure, which is nearly the same for both, is given as a value. Its couplings of over a twentieth of the strongest join the spins only into chains. The Monte Carlo's figure then rests on what little holds the order together, and on the shape of the sample that was simulated, so it isn't given as a value. Whether and where the real crystal orders would also depend on quantum fluctuations and on the anisotropy, which is left out."]}, "run_times": {"this_property": ["r²SCAN+U single point, 6 runs (24 atoms, spin-polarised): from 10 s to 16 s (both of those: 36 k-points) on 16 vCPUs (AMD EPYC), summing to 74 s.", "r²SCAN+U single point, 4 runs (24 atoms, spin-polarised): from 19 s to 38 s (both of those: 32 k-points) on 4 vCPUs (AMD EPYC), summing to 1.9 min.", "UppASD, classical Heisenberg Monte Carlo temperature scan with the model's ground state and spin waves (2 spins and 16 couplings per cell, supercells of some thousands of spins): 74 s on 16 vCPUs (AMD EPYC).", "Together these used 47 vCPU-minutes."]}}